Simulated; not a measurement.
{"formula": "Sc3Zr4Ti", "space_group": "Pmm2", "property": "relaxed structure and formation energy", "method": {"name": "r²SCAN", "program": "dft", "known_error": "On alloys and other crystals with few anions or none in our tests, it missed measured formation enthalpies by 0.05 eV per atom and volumes by 1.5% on average. Its competing phases and elements may have used any of our builds. Put on one zero, their energies agreed within 0.13 meV per atom in nine of ten, but about one magnetic run in fifty ended in another state."}, "notes": ["A learned potential took the relaxation's first steps, and DFT finished it. No distortion of lower symmetry was looked for, except any that an order of spins or orbitals brings, so the crystal may be unstable against one.", "The hull is built from a list of measured and predicted phases of these elements, in the same method. Most of those were relaxed by a learned potential and then loosely by DFT, which in a few left the potential's cell as it was.", "In our tests the cohesive energies of 22 transition metals missed by 0.4 eV per atom on average, and a compound carries its elements' errors in proportion.", "The states at the Fermi level are averaged over about 0.1 eV.", "A label such as Sc1 counts that element's sites, in the structure's order.", "Our list of phases has no other structure of this formula, so none was compared."], "caution": "Some of these results are doubtful; see the notes after them.", "values": {"formation_energy_eV_per_atom": 0.059, "energy_above_hull_meV_per_atom": 70, "cohesive_energy_eV_per_atom": 4.88, "band_gap_eV": 0.0, "states_at_fermi_level_per_eV_per_atom": 1.08, "unenhanced_sommerfeld_coefficient_mJ_per_K2_per_mol_of_atoms": 2.54, "density_g_per_cm3": 4.99, "volume_Å3_per_atom": 22.78, "magnetic_order": "antiferromagnetic", "kind_of_order_is_decided_in_this_method": false, "net_moment_μB_per_formula_unit": 0.0, "dimensions_of_bonding": 3, "is_polar": true, "nearest_neighbours_Å": {"Sc–Ti": 2.86, "Zr–Ti": 2.89, "Sc–Sc": 2.91, "Sc–Zr": 3.03}, "neighbours": {"Sc1 and Sc2": "4 Sc at 2.91 to 3.17 Å and 7 Zr at 3.03 to 3.37 Å", "Sc3": "2 Ti at 2.86 Å, 7 Zr (1 at 3.06, 2 at 3.15 and 4 at 3.19 Å) and 2 Sc at 3.17 Å", "Zr1": "3 Sc (1 at 3.03 and 2 at 3.15 Å), 6 Zr (2 at 3.17 and 4 at 3.34 Å) and 4 Ti at 3.19 Å", "Zr2": "5 Sc (1 at 3.11 and 4 at 3.19 Å), 2 Ti at 3.16 Å and 6 Zr (2 at 3.17 and 4 at 3.43 Å)", "Zr3": "7 Sc (1 at 3.06, 4 at 3.21 and 2 at 3.29 Å) and 6 Zr (2 at 3.17 and 4 at 3.43 Å)", "Zr4": "1 Ti at 2.89 Å, 6 Zr (2 at 3.17 and 4 at 3.34 Å) and 6 Sc (4 at 3.25 and 2 at 3.37 Å)", "Ti": "2 Sc at 2.86 Å, 7 Zr (1 at 2.89, 2 at 3.16 and 4 at 3.19 Å) and 2 Ti at 3.17 Å"}, "lowest_mixture_of_other_formulas": [{"formula": "ScZr8", "space_group": "P6/mmm", "share_of_atoms": 0.562, "formation_energy_eV_per_atom": -0.02, "structure_is_by_analogy": true}, {"formula": "Sc", "share_of_atoms": 0.312}, {"formula": "Ti", "share_of_atoms": 0.125}], "energy_above_that_mixture_meV_per_atom": 70}, "structure": {"cell": {"a": 3.17, "b": 4.916, "c": 11.693}, "sites": [["Sc", "1a", 0, 0, 0], ["Sc", "1b", 0, 0.5, 0.1333], ["Sc", "1c", 0.5, 0, 0.5079], ["Zr", "1a", 0, 0, 0.7405], ["Zr", "1b", 0, 0.5, 0.3989], ["Zr", "1c", 0.5, 0, 0.2463], ["Zr", "1d", 0.5, 0.5, 0.879], ["Ti", "1d", 0.5, 0.5, 0.6322]], "relaxed_in": "r²SCAN", "before_relaxation": {"source": "a calculated one from the Alexandria database", "space_group": "Pmm2", "cell": {"a": 3.15, "b": 4.892, "c": 11.725}, "sites": [["Sc", "1a", 0, 0, 0], ["Sc", "1b", 0, 0.5, 0.1349], ["Sc", "1c", 0.5, 0, 0.5087], ["Zr", "1a", 0, 0, 0.7415], ["Zr", "1b", 0, 0.5, 0.399], ["Zr", "1c", 0.5, 0, 0.2475], ["Zr", "1d", 0.5, 0.5, 0.8793], ["Ti", "1d", 0.5, 0.5, 0.6333]]}}, "notes_on_the_results": {"notes": ["The formation energy is relative to hcp Sc (ferromagnetic in r²SCAN, unlike the real metal; the moments lower that metal by about 40 meV per Sc atom), ω-Zr (lower in r²SCAN than its usual form) and ω-Ti (lower in r²SCAN than its usual form).", "The magnetic order is undecided, since the lowest states are too close to rank with confidence. DFT often gives a metal weak moments that the real one lacks, so this one's may not be real."]}, "run_times": {"relaxation_and_ground_state": ["The learned potential PET-MAD, first guess at the structure, which DFT may not use (8 atoms): 12 s on 4 vCPUs (AMD EPYC).", "r²SCAN single point, 6 runs (8 atoms): from 12 s (231 k-points, light settings) to 39 s (231 k-points, spin-polarised, light settings) on 4 vCPUs (AMD EPYC), summing to 2.9 min.", "r²SCAN single point, 7 runs (spin-polarised): from 20 s (16 atoms, 96 k-points, light settings) to 79 s (16 atoms, 280 k-points) on 16 vCPUs (AMD EPYC), summing to 5.2 min.", "r²SCAN relaxation, 2 runs (8 atoms): 21 s (560 k-points, 3 steps) and 33 s (192 k-points, spin-polarised, 5 steps) on 16 vCPUs (AMD EPYC).", "r²SCAN single point, 4 runs (spin-polarised, light settings): from 57 s (16 atoms, 96 k-points) to 2.6 min (32 atoms, 48 k-points) on 16 vCPUs (AMD EPYC), summing to 7.1 min.", "r²SCAN single point with band energies (16 atoms, 280 k-points, bands at 141 k-points, spin-polarised): 1.7 min on 16 vCPUs (AMD EPYC).", "Together these used 4.2 vCPU-hours."]}}